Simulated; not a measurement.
{"title": "A matched pair for the selective deposition of Ru: Ru(dmpd)₂, with no inhibitor, on Si₃N₄ and on SiO₂", "precursor": "Ru(dmpd)₂ [bis(2,4-dimethylpentadienyl)ruthenium]", "co-reactant": "H₂ [hydrogen]", "series": ["Selective deposition: Ru(dmpd)₂ [bis(2,4-dimethylpentadienyl)ruthenium], with no inhibitor, on two surfaces. The first is each member in turn, and the second is amorphous SiO₂ with 4.1 OH per nm²", "Selective deposition: each precursor, with no inhibitor, on two surfaces. The first is amorphous Si₃N₄ with 4.3 NH₂ and 4.3 NH per nm², and the second is amorphous SiO₂ with 4.1 OH per nm²"], "method": "Plane-wave PAW DFT, on periodic slabs. Learned potentials quenched any glass and proposed the poses and paths, and r²SCAN+rVV10 refined the lowest, so it gives the structures, bond lengths and charges. The other functionals' energies are single points on those structures, with hybrids only where the slab has a gap. A lower pose or path may exist, and only a few sorts of first reaction were searched.", "known_errors": "Such calculations failed our test of whether they predict a measured selectivity. A kinetic rule, which we fixed beforehand, turned their energies into a call of growth on one surface, on the other, or with no selectivity. It was right for 22 of 50 published cases (44%), where always saying “no selectivity” is right for 25. Of the 25 selective cases it got 6 and had 3 backwards, and it called 9 of the other 25 selective. Where all the functionals agreed it was right for 19 of 38. On 24 further cases it got 11, as does that same guess. This tests the slabs, the energies and that rule together, and says nothing of any one energy's accuracy. The simpler comparisons of rates that are given here weren't tested themselves, and neither they nor the methods' agreement should be read as a forecast of whether or where a film grows. Each surface is one small, ideal patch, which is taken to stay as it is. A rate is that of the most reactive site that was found, however scarce, so a face with few such sites can seem as reactive as one with many. Steps, grain boundaries, dirt, later reactions, the precursor's decomposition in the gas and the growth of nuclei are left out, so a ratio of first steps' rates isn't a film's selectivity. This method's transition states missed our check against measurements: r²SCAN+rVV10 put 18 of 19, mostly of small molecules on silicon and metals, lower against the gas than experiments do, and was off by 0.38 eV on average (76% of their mean size, or 3.7 decades in a rate at 250 °C), and rev-vdW-DF2 by 0.30 eV (59%). A second check judged r²SCAN+rVV10's mean errors by pass marks that we fixed beforehand. Its measurements are mostly of small molecules, and its desorptions mostly of weakly bound ones, near 200 K. The 55 free-energy barriers to desorption from metals were 22% off, mostly too high, which passes, but is no better than guessing one value for all (rev-vdW-DF2 was 30% off, mostly too low, and misses). Without Au and Ag r²SCAN+rVV10's error is 32%, which would miss. The 31 on bare oxides and graphite were 18% off, which passes (rev-vdW-DF2 was 29% off, and misses). The 20 prefactors of desorption were 1.5 decades off, mostly too high, which only just passes, but is no better than guessing one value for all. The 16 free-energy barriers to a first reaction on metals were 26% off, mostly too low, which misses (rev-vdW-DF2 was 26% off, mostly too low, and misses). The 14 free-energy barriers to a layer's decomposition on metals were 51% off, mostly too high, which misses, and is no better than guessing one value for all (rev-vdW-DF2 was 50% off, and misses). The worst was four times too high, in a perfect layer that left its fragments no free site, and 3 more layers gave no value. The 10 chances that a precursor reacts at a collision were 4.2 decades off, too high in 8, which misses, and is no better than guessing one value for all (rev-vdW-DF2 was 4.0 decades off, too high in 8, and misses). About half of those references are our estimates from the dose that saturates a face, whereas the calculation is for its best site. The 12 chances that H₂ or CH₄ reacts at a collision with a metal were 1.6 decades off, too high in 12, which passes (rev-vdW-DF2 was 1.0 decades off, too high in 10, and passes). The 43 full layers' densities were 27% off, which misses. On metals the outcome was right for 42 of 43 molecules that react on heating, and 18 of 27 that leave whole, which misses. Another 5 of its slowest cases hadn't ended. No rate was checked for a precursor of Mo, Ru or Hf, on a native oxide, or for any precursor on a layer. The Si₃N₄ slab isn't in its lowest form. The values here count from the slab as it was prepared, unless they say otherwise. The SiO₂ slab isn't in its lowest form. The values here count from the slab as it was prepared, unless they say otherwise.", "definitions": "Energies are electronic ones, in eV, with no zero-point term. A binding energy, a top and a reaction energy count from the surface and the molecule apart, and are negative where they lie lower. A reaction's top is its highest saddle, or what stands in for one, and its products may lie higher still. Its barrier is that top above the whole molecule's bound state, as it's given. No barrier was searched between that state and the gas or a path's start, so the desorption barrier is taken as the binding's size. A reaction's values are those of the site where its path was followed, and its product may lie lower at another. A table of the fastest reaction's rates takes each method's own fastest at each temperature. A star marks what is bound to the surface, and ·H a molecule or ligand that has taken up a hydrogen.", "rates": {"about": "Rates are by transition-state theory, from each named method's energies on r²SCAN+rVV10's structures, with a value for each temperature. The spread is the range of the methods' logarithms. rev-vdW-DF2 and optB88-vdW are close kin, so their agreement shows little. Gases are ideal, with their translation, rigid rotation, symmetry number and spin. Calculated vibrations are r²SCAN+rVV10's harmonic ones, of the whole molecule and of the surface's light atoms that it engages. A small imaginary one counts as real, and any under 50 cm⁻¹ is raised to that. Every site is taken to cover 0.2 nm², to match the calculated one, to ignore its neighbours and to trap each molecule that strikes it while it's empty. Desorption follows from that by detailed balance. “At once” marks a constant over kT/h, about 10¹³ s⁻¹, where this theory fails and no spread is given. A reaction's rate is how fast an unreacted site is converted for good, if that were its only reaction. A product can fall back until its by-product leaves, or until a further step uses it up, which is assumed to take a second. Only the time that a site spends unreacted is counted, so a rate can exceed that step's. The rate includes the wait for a molecule, so it can't exceed the collisions, and methods that all reach that limit may still differ on the barrier. Tunnelling, other conformers and a weakly bound molecule's free gliding are left out, so the spread isn't the whole error. These are single steps on an ideal face, and not rates of growth.", "celsius": [150, 250, 350], "pressures_Pa": {"precursor": 10, "co-reactant": 100}}, "surfaces": {"Si₃N₄": {"is": "amorphous Si₃N₄ with 4.3 NH₂ and 4.3 NH per nm²", "note": "This is one patch of 1.2 nm² of one glass, whose sites differ from each other and from other patches'. Its top has tetrahedra that share an edge, which may be unusually reactive.", "slab's_band_edges_from_the_vacuum_eV": {"r²SCAN+rVV10": {"highest_filled": -4.53, "lowest_empty": -0.76}, "HSE06-D3(BJ)": {"highest_filled": -5.15, "lowest_empty": -0.75}}}, "SiO₂": {"is": "amorphous SiO₂ with 4.1 OH per nm²", "note": "This is one patch of 1.5 nm² of one glass, whose sites differ from each other and from other patches'. It has strained small rings, and hollows about 5 Å deep.", "slab's_band_edges_from_the_vacuum_eV": {"r²SCAN+rVV10": {"highest_filled": -8.15, "lowest_empty": -1.93}, "HSE06-D3(BJ)": {"highest_filled": -9.09, "lowest_empty": -1.75}}}}, "precursor_on_the_clean_surfaces": {"Si₃N₄": {"cell": "1.16 nm², 105 atoms before the gas, 1×1 k-points and 510 eV", "whole_molecule": {"held_by": "no bond or hydrogen bond, going by distances", "shortest_distances_Å": {"its C to the face's H": 2.33}, "bader_charge_of_the_bound_molecule_e": 0.01, "binding_energy_eV": {"r²SCAN+rVV10": -0.9, "rev-vdW-DF2": -0.74, "optB88-vdW": -1.03, "HSE06-D3(BJ)": -1.01, "ωB97M-V": -1.03, "spread": "0.29 eV (32%)"}, "vibrations": "calculated", "desorption": {"log10_prefactor_per_second_at_250_C": 17.7, "log10_rate_constant_per_second": {"r²SCAN+rVV10": [8.4, 10.2, 11.4], "rev-vdW-DF2": [10.2, 11.7, 12.6], "optB88-vdW": [6.8, 8.9, 10.3], "HSE06-D3(BJ)": [7.0, 9.1, 10.4], "ωB97M-V": [6.9, 9.0, 10.3], "spread": [3.4, 2.8, 2.3]}}}, "fastest_reaction_by_r²SCAN+rVV10_at_250_C": {"equation": "N–H* + Ru(dmpd)₂ → N–Ru(dmpd)* + Hdmpd", "doubts": ["Its rate, and any one energy for its whole equation, let the by-product leave as the product takes its settled form, which has more bonds to the face. No barrier to that was searched for, so the rate is an upper limit."], "sort": "exchange of its dmpd with the face's N–H", "lengths_at_its_top_Å": {"N–H, parting": 1.34, "H–C, forming": 1.38, "Ru–N, forming": 2.14}, "barrier_eV": {"r²SCAN+rVV10": 1.18, "rev-vdW-DF2": 1.12, "optB88-vdW": 1.09, "HSE06-D3(BJ)": 1.28, "ωB97M-V": 1.6, "spread": "0.51 eV (43%)"}, "top_eV": {"r²SCAN+rVV10": 0.29, "rev-vdW-DF2": 0.37, "optB88-vdW": 0.06, "HSE06-D3(BJ)": 0.27, "ωB97M-V": 0.58, "spread": "0.52 eV (179%)"}, "reaction_energy_with_the_by_product_in_the_gas_eV": {"r²SCAN+rVV10": 0.68, "rev-vdW-DF2": 0.73, "optB88-vdW": 0.5, "HSE06-D3(BJ)": 0.46, "ωB97M-V": 0.59, "spread": "0.27 eV (40%)"}, "vibrations": "calculated", "log10_prefactor_per_second_at_250_C": 11.7}}, "SiO₂": {"cell": "1.45 nm², 101 atoms before the gas, 1×1 k-points and 540 eV", "whole_molecule": {"held_by": "no bond or hydrogen bond, going by distances", "shortest_distances_Å": {"its Ru to the face's H": 2.83}, "bader_charge_of_the_bound_molecule_e": 0.08, "binding_energy_eV": {"r²SCAN+rVV10": -1.28, "rev-vdW-DF2": -1.14, "optB88-vdW": -1.51, "HSE06-D3(BJ)": -1.37, "ωB97M-V": -1.39, "spread": "0.37 eV (29%)"}, "vibrations": "calculated", "desorption": {"log10_prefactor_per_second_at_250_C": 18.0, "log10_rate_constant_per_second": {"r²SCAN+rVV10": [4.3, 6.9, 8.7], "rev-vdW-DF2": [5.9, 8.2, 9.8], "optB88-vdW": [1.6, 4.7, 6.8], "HSE06-D3(BJ)": [3.2, 6.0, 7.9], "ωB97M-V": [2.9, 5.8, 7.8], "spread": [4.3, 3.5, 3.0]}}}, "fastest_reaction_by_r²SCAN+rVV10_at_250_C": {"equation": "O–H* + Ru(dmpd)₂ → O–Ru(dmpd)* + Hdmpd", "doubts": ["Its top is the highest structure on the lowest way through all that DFT's search calculated, and may be no true saddle.", "Some of these results are doubtful; see the notes after them."], "sort": "exchange of its dmpd with the face's O–H", "lengths_at_its_top_Å": {"O–H, parting": 1.35, "H–C, forming": 1.41, "Ru–O, forming": 3.38}, "barrier_eV": {"r²SCAN+rVV10": 0.69, "rev-vdW-DF2": 0.67, "optB88-vdW": 0.67, "HSE06-D3(BJ)": 0.81, "ωB97M-V": 0.9, "spread": "0.23 eV (33%)"}, "top_eV": {"r²SCAN+rVV10": -0.59, "rev-vdW-DF2": -0.47, "optB88-vdW": -0.84, "HSE06-D3(BJ)": -0.56, "ωB97M-V": -0.5, "spread": "0.37 eV (63%)"}, "reaction_energy_with_the_by_product_in_the_gas_eV": {"r²SCAN+rVV10": 0.94, "rev-vdW-DF2": 0.92, "optB88-vdW": 0.64, "HSE06-D3(BJ)": 0.78, "ωB97M-V": 0.88, "spread": "0.30 eV (32%)"}, "desorption_barrier_of_the_by_product_eV": {"r²SCAN+rVV10": 1.68, "rev-vdW-DF2": 1.51, "optB88-vdW": 1.65, "HSE06-D3(BJ)": 1.41, "ωB97M-V": 1.55, "spread": "0.27 eV (16%)"}, "vibrations": "calculated", "log10_prefactor_per_second_at_250_C": 12.4, "notes_on_the_results": {"doubts": ["An approximate top stands in for its transition state, so its rate is rough.", "Its rate has the by-product leave before the product takes its settled form. If the two go together, the reaction may last more readily than its rate says, by up to 1.1 decades in r²SCAN+rVV10 at 250 °C."]}}}}, "co_reactant_on_what_the_precursor_leaves_at_250_C": {"Si₃N₄": {"cell": "1.16 nm², 123 atoms before the gas, 1×1 k-points and 510 eV", "doubts": ["Some of these results are doubtful; see the notes after them."], "whole_molecule": {"held_by": "2 bonds between its H and the face's Ru", "shortest_distances_Å": {"its H to the face's Ru": 1.79}, "its_most_stretched_bond": "H–H, by 13%", "bader_charge_of_the_bound_molecule_e": -0.04, "binding_energy_eV": {"r²SCAN+rVV10": -0.18, "rev-vdW-DF2": -0.1, "optB88-vdW": -0.07, "HSE06-D3(BJ)": -0.21, "ωB97M-V": -0.22, "spread": "0.15 eV (83%)"}, "vibrations": "calculated", "desorption": {"log10_rate_constant_per_second": {"r²SCAN+rVV10": ["at once", "at once", "at once"], "rev-vdW-DF2": ["at once", "at once", "at once"], "optB88-vdW": ["at once", "at once", "at once"], "HSE06-D3(BJ)": ["at once", "at once", "at once"], "ωB97M-V": ["at once", "at once", "at once"]}}}, "fastest_reaction_by_r²SCAN+rVV10_at_250_C": {"equation": "Ru(dmpd)* + H₂ → RuH(dmpd)* + H*, with that H on an atom that held the fragment", "doubts": ["Some of these results are doubtful; see the notes after them."], "sort": "scission of its H–H bond across the fragment's bond to the face", "lengths_at_its_top_Å": {"H–H, parting": 1.01, "H–N, forming": 1.42, "Ru–H, forming": 1.77}, "bader_charge_of_the_gas's_atoms_at_its_end_e": 0.05, "barrier_eV": {"r²SCAN+rVV10": 0.53, "rev-vdW-DF2": 0.53, "optB88-vdW": 0.56, "HSE06-D3(BJ)": 0.48, "ωB97M-V": 0.54, "spread": "0.08 eV (15%)"}, "top_eV": {"r²SCAN+rVV10": 0.35, "rev-vdW-DF2": 0.43, "optB88-vdW": 0.49, "HSE06-D3(BJ)": 0.27, "ωB97M-V": 0.32, "spread": "0.22 eV (63%)"}, "reaction_energy_eV": {"r²SCAN+rVV10": -0.34, "rev-vdW-DF2": -0.23, "optB88-vdW": -0.21, "HSE06-D3(BJ)": -0.47, "ωB97M-V": -0.53, "spread": "0.32 eV (94%)"}, "vibrations": "calculated", "log10_prefactor_per_second_at_250_C": 13.0, "notes_on_the_results": {"doubts": ["By r²SCAN+rVV10 at 250 °C its product mostly falls back, so its rate rests on the assumed further step, and would be higher if that is quicker."]}}, "log10_rate_of_the_fastest_reaction_per_site_per_second": {"r²SCAN+rVV10": [-7.7, -8.1, -8.4], "rev-vdW-DF2": [-9.0, -9.1, -9.2], "optB88-vdW": [-9.2, -9.3, -9.4], "HSE06-D3(BJ)": [-6.1, -6.8, -7.3], "ωB97M-V": [-5.4, -6.2, -6.8], "spread": [3.8, 3.1, 2.6]}, "other_reactions": [{"equation": "Ru(dmpd)* + H₂ → RuH* + Hdmpd", "doubts": ["Some of these results are doubtful; see the notes after them."], "r²SCAN+rVV10": {"top_eV": 0.47, "the_same_with_the_product_settled_to_a_lower_form_which_the_rates_do_not_use_eV": 2.13}, "notes_on_the_results": {"doubts": ["At 250 °C its product mostly falls back.", "The total spin changes on its way, and that crossing wasn't calculated.", "One of its bonds parts where no saddle was located, so its saddle is that of another stage.", "Its rate has the by-product leave before the product takes its settled form. If the two go together, the reaction may last more readily than its rate says, by up to 1.1 decades in r²SCAN+rVV10 at 250 °C."]}}], "notes_on_the_results": {"doubts": ["D3's coefficients for Ru switch near these structures, by a step of about 0.13 eV for each such atom, so HSE06-D3(BJ)'s values are less sure."]}}, "SiO₂": {"cell": "1.45 nm², 119 atoms before the gas, 1×1 k-points and 540 eV", "whole_molecule": {"held_by": "2 bonds between its H and the face's Ru", "shortest_distances_Å": {"its H to the face's Ru": 1.74}, "its_most_stretched_bond": "H–H, by 15%", "bader_charge_of_the_bound_molecule_e": -0.04, "binding_energy_eV": {"r²SCAN+rVV10": -0.6, "rev-vdW-DF2": -0.51, "optB88-vdW": -0.49, "HSE06-D3(BJ)": -0.58, "ωB97M-V": -0.62, "spread": "0.13 eV (22%)"}, "vibrations": "calculated", "desorption": {"log10_prefactor_per_second_at_250_C": 15.5, "log10_rate_constant_per_second": {"r²SCAN+rVV10": [9.6, 10.7, 11.5], "rev-vdW-DF2": [10.6, 11.5, 12.2], "optB88-vdW": [10.8, 11.7, 12.3], "HSE06-D3(BJ)": [9.9, 10.9, 11.7], "ωB97M-V": [9.4, 10.6, 11.4], "spread": [1.4, 1.1, 0.9]}}}, "fastest_reaction_by_r²SCAN+rVV10_at_250_C": {"equation": "Ru(dmpd)* + H₂ → RuH* + Hdmpd", "doubts": ["Some of these results are doubtful; see the notes after them."], "sort": "transfer of its hydrogen to the fragment's dmpd", "lengths_at_its_top_Å": {"H–H, parting": 1.56, "H–C, forming": 1.7, "Ru–H, forming": 1.62}, "barrier_eV": {"r²SCAN+rVV10": 0.36, "rev-vdW-DF2": 0.4, "optB88-vdW": 0.42, "HSE06-D3(BJ)": 0.39, "ωB97M-V": 0.42, "spread": "0.06 eV (17%)"}, "top_eV": {"r²SCAN+rVV10": -0.25, "rev-vdW-DF2": -0.12, "optB88-vdW": -0.07, "HSE06-D3(BJ)": -0.18, "ωB97M-V": -0.2, "spread": "0.18 eV (72%)"}, "desorption_barrier_of_the_by_product_eV": {"r²SCAN+rVV10": 2.86, "rev-vdW-DF2": 3.07, "optB88-vdW": 3.05, "HSE06-D3(BJ)": 2.59, "ωB97M-V": 2.41, "spread": "0.66 eV (23%)"}, "vibrations": "calculated", "log10_prefactor_per_second_at_250_C": 13.2, "notes_on_the_results": {"doubts": ["By r²SCAN+rVV10 at 250 °C its product mostly falls back, so its rate rests on the assumed further step, and would be higher if that is quicker.", "The total spin changes on its way, and that crossing wasn't calculated."]}}, "log10_rate_of_the_fastest_reaction_per_site_per_second": {"r²SCAN+rVV10": [-6.2, -6.8, -7.3], "rev-vdW-DF2": [-8.1, -8.4, -8.6], "optB88-vdW": [-8.3, -8.6, -8.8], "HSE06-D3(BJ)": [-6.4, -7.0, -7.0], "ωB97M-V": [-6.1, -6.8, -5.5], "spread": [2.2, 1.8, 3.3]}, "other_reactions": [{"equation": "Ru(dmpd)* + H₂ → RuH(dmpd)* + H*, with that H on an atom that held the fragment", "r²SCAN+rVV10": {"top_eV": 0.13, "reaction_energy_eV": -0.13}, "notes_on_the_results": {"doubts": ["At 250 °C its product mostly falls back."]}}]}}, "comparison": {"about": "These are calculated steps on ideal slabs, and no forecast of whether or where a film grows, even where the methods agree. A rule that we built on such steps called 22 of 50 published cases of selective deposition rightly (44%), where always saying “no selectivity” gets 25. What follows comes from the same states as the rates above. The precursor's uptake is how often an empty site gains it for at least a second. Where the bound molecule stays that long, every collision is assumed to count, less any that a calculated saddle before that state turns back. Otherwise it's the collisions times the chance of its likeliest reaction that leaves its central atom there. It has a range where a product can fall back or carry that atom off, or where the whole molecule, if it ignored its neighbours, would fill most sites but leaves within a second, as the further step that uses that state up takes a second or no time. Where r²SCAN+rVV10 has a by-product leave within that second, its calculated exit is the further step, and gives no range.", "log10_of_the_precursor's_uptake_on_Si₃N₄_over_that_on_SiO₂": {"r²SCAN+rVV10": [0.0, -1.5, -2.5], "rev-vdW-DF2": [-1.2, -2.5, -3.3], "optB88-vdW": ["-6.8 to -0.8", -2.2, -3.0], "HSE06-D3(BJ)": ["-9.3 to -1.6", -2.8, -3.6], "ωB97M-V": ["-13.0 to -4.1", -4.9, -5.3], "spread": [13.0, 3.4, 2.8]}, "at_250_C": "By r²SCAN+rVV10, on Si₃N₄ the precursor is taken up by reacting (N–H* + Ru(dmpd)₂ → N–Ru(dmpd)* + Hdmpd), at about 10^-5 s⁻¹. On Si₃N₄ part of that reaction's way has no calculated top, so the rate may be too high. On SiO₂ the precursor is taken up by reacting (O–H* + Ru(dmpd)₂ → O–Ru(dmpd)* + Hdmpd), at very roughly 10^-3 s⁻¹. On SiO₂ the top is approximate, so the rate is rough. On SiO₂ that reaction may have an easier way than the one that is given, so the rate may be too low. Its calculated uptake is at least tenfold faster on SiO₂ by all 5 methods."}, "run_times": {"about": "Measured hours of all the calculations that this pair draws on, most of which other records share. A card is a GPU.", "programs": ["dft", "dft", "PET-MAD-S 1.6.0", "dft-python", "simple-dftd3 1.7"], "r²SCAN+rVV10": {"core_hours": 451.51, "card_hours": 0.18}, "rev-vdW-DF2": {"core_hours": 11.88}, "optB88-vdW": {"core_hours": 9.89}, "HSE06-D3(BJ)": {"core_hours": 39.93, "card_hours": 0.05}, "ωB97M-V": {"core_hours": 206.37, "card_hours": 0.12}, "searches, and other runs": {"core_hours": 229.88, "card_hours": 0.27}}}